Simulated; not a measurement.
{"formula": "FeNb2Se6", "space_group": "C2/m", "property": "band gap", "method": {"name": "HSE06, without phonons or spin–orbit coupling", "program": "dft", "known_error": "In our tests HSE06 left no gap in two magnets that are measured to have one of about 1 eV or more."}, "notes": ["The calculation keeps the crystal's symmetry, so it could miss a gap that needs orbitals or charges to order, or atoms to pair.", "The remaining notes are on the crystal's structure and ground state.", "Without a U, r²SCAN+rVV10 can turn an insulating sulfide or selenide with moments into a metal, as r²SCAN did GaV₄S₈ in our tests, though most such metals had no gap in HSE06 either.", "r²SCAN+rVV10 can give a metal moments that are too large, or that the real one lacks, and can choose the wrong order."], "caution": "The crystal's structure or ground state is in some doubt; see the notes after the results.", "values": {"band_gap_eV": 0.0}, "structure": {"cell": {"a": 12.761, "b": 3.402, "c": 10.389, "beta": 118.73}, "sites": [["Fe", "2a", 0, 0, 0], ["Nb", "4i", 0.3276, 0, 0.7169], ["Se", "4i", 0.0005, 0, 0.2302], ["Se", "4i", 0.2121, 0, 0.1206], ["Se", "4i", 0.3373, 0, 0.4593]], "relaxed_in": "r²SCAN+rVV10", "starting_structure": "a calculated one from the Alexandria database"}, "ground_state": {"method": "r²SCAN+rVV10", "program": "dft", "energy_above_hull_meV_per_atom": 39, "band_gap_eV": 0.0, "magnetic_order": "antiferromagnetic", "kind_of_order_is_decided_in_this_method": false}, "notes_on_the_results": {"notes": ["The remaining notes are on the crystal's structure and ground state.", "The magnetic order is undecided, since the lowest states are too close to rank with confidence."]}, "run_times": {"this_property": ["HSE06 single point with band energies, 2 runs (18 atoms, 60 k-points, bands at 7 k-points, spin-polarised): 61 s to 3.8 min each on 32 vCPUs.", "PBEsol+U single point, 5 runs (18 atoms, 10 k-points, spin-polarised): 6 to 14 s each on 4 vCPUs (AMD EPYC), summing to 54 s.", "PBEsol+U search for the lowest filling of the orbitals (18 atoms, 10 k-points, spin-polarised, light settings): 3.2 min on 4 vCPUs (AMD EPYC).", "PBEsol+U single point (18 atoms, 10 k-points, spin-polarised): 29 s on 4 vCPUs (AMD EPYC).", "PBEsol+U single point (18 atoms, 10 k-points, spin-polarised): 2.0 min on 16 vCPUs (Intel Xeon).", "Together these used 3.4 vCPU-hours."]}}